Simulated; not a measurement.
{"formula": "CmSI", "space_group": "R-3m", "property": "refractive index and optical absorption", "method": {"name": "r²SCAN+rVV10 by independent particles, moved to HSE06's gap, without excitons, local fields, phonons or spin–orbit coupling", "program": "dft", "known_error": "We have no test on magnets, and in our tests on 54 other crystals with direct gaps over 1.2 eV, it missed the refractive index measured below the gap by 3% on average."}, "notes": ["Spin–orbit coupling, which is left out, narrows the band gap by an estimated 0.24 eV, and may move the onsets by as much.", "The onsets share the error of HSE06's gap. We have no test on such magnets, and in our tests on four magnetic dioxides of actinides HSE06 missed the measured gap by 0.3 eV on average.", "The remaining notes are on the crystal's structure and ground state.", "Nearly all the compounds of Cm from which the hull is built are copies of like elements' compounds, so a missing competing phase is likelier than usual.", "The gap in r²SCAN+rVV10 is typically 20 to 30% too narrow, by our tests.", "With spin–orbit coupling a gap in r²SCAN+rVV10 is usually too narrow, so it needn't be nearer the real one than the gap without.", "r²SCAN+rVV10 can choose the wrong magnetic order, or give one to a crystal that really has none."], "caution": "Some of these results are doubtful; see the notes after them.", "structure": {"cell": {"a": 4.546, "c": 32.693}, "sites": [["Cm", "6c", 0, 0, 0.1118], ["S", "6c", 0, 0, 0.1981], ["I", "6c", 0, 0, 0.3841]], "relaxed_in": "r²SCAN+rVV10", "starting_structure": "a guess, made by putting other elements into another crystal's structure, with its cell estimated from like compounds, by learned potentials and a fit to DFT's volumes"}, "values": {"refractive_index_at_long_wavelengths": 2.29, "electronic_permittivity": 5.26, "refractive_index_at_589_nm": 2.4, "refractive_index_at_589_nm_by_polarisation": {"across c": 2.42, "along c": 2.36}, "birefringence_at_long_wavelengths": 0.053, "birefringence_at_589_nm": 0.066, "abbe_number": 16, "onset_of_direct_absorption_at_1_per_μm_eV": 3.65, "onset_above_band_gap_eV": 0.27, "onset_of_direct_absorption_at_10_per_μm_eV": 3.9, "direct_absorption_at_589_nm_per_μm": 0, "efficiency_of_an_ideal_solar_cell_0.5_μm_thick_by_direct_absorption_percent": 0.8}, "ground_state": {"method": "r²SCAN+rVV10", "program": "dft", "energy_above_hull_meV_per_atom": 0, "magnetic_order": "antiferromagnetic"}, "notes_on_the_results": {"notes": ["Every transition is moved up by 0.82 eV, which makes the least direct gap 3.48 eV, as in HSE06. The band gap in HSE06 is 3.38 eV, and without phonons nothing is absorbed between the two.", "The transition across r²SCAN+rVV10's least direct gap is forbidden or nearly so: its Kane energy 2|p|²/m is under 0.01 eV. The first transition at that point whose mean Kane energy is 1 eV or more lies 0.84 eV higher.", "Some polarisation reaches 1 per μm at 3.56 eV, and at 3.69 eV all of them do, a spread of 0.13 eV. By axis, it is first reached at 3.61 eV across c and 3.68 eV along c.", "Up to 10 eV, the mean ε₂, smoothed by 0.1 eV, has peaks of 5.5 at 5.1 eV and 8.2 at 6.8 eV.", "In a magnet one shift for all transitions is crude, and those within an ion's own shell, which colour many such crystals, are missing. Its magnetic order, with its orbitals, has less symmetry than the given structure, and so adds to any difference between polarisations. Domains, or warmth, would average that part out. Local fields would lower the index and the absorption most for light polarised perpendicular to its layers. In our tests on four layered semiconductors, that index less the one within the layers was 0.2 to 0.6 too high, so a large birefringence may be half the real one, and a small one many times too small or of the wrong sign. If p, d or f levels of Cm and I form a band edge, spin–orbit coupling mixes them, which can brighten a weak or forbidden transition, though not one that parity forbids, and can shrink the spread between polarisations. r²SCAN+rVV10 misplaces the f levels of Cm, so the transitions from or to them are unreliable.", "The order of its spins splits polarisations that the given structure makes alike, so the spread of the onsets is unsure, and the birefringence may owe something to that order."]}, "run_times": {"this_property": ["HSE06 single point with band energies (12 atoms, 25 k-points, bands at 8 k-points, spin-polarised): 7.7 min on 16 vCPUs (AMD EPYC).", "r²SCAN+rVV10 single point with independent-particle optics, 2 runs (12 atoms, 128 k-points, spin-polarised): 71 s (1 k-point for the optics, 76 empty bands) and 13 min (116 empty bands, k·p interpolation between the k-points) on 16 vCPUs.", "Together these used 5.9 vCPU-hours."]}}